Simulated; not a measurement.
{"formula": "Au5Sn2Sb2", "space_group": "C2/m", "property": "relaxed structure and formation energy", "method": {"name": "r²SCAN+rVV10", "program": "dft"}, "notes": ["DFT took every step of the relaxation. No distortion of lower symmetry was looked for, except any that an order of spins or orbitals brings, so the crystal may be unstable against one.", "The values with spin–orbit coupling rest on a further run, with no atom moved. All the others leave it out.", "The hull is built from a list of measured and predicted phases of these elements, in the same method. Most of those were relaxed by a learned potential and then loosely by DFT, which in a few left the potential's cell as it was.", "In our tests the cohesive energies of 22 transition metals missed by 0.4 eV per atom on average, and a compound carries its elements' errors in proportion.", "The states at the Fermi level are averaged over about 0.1 eV.", "A label such as Au1 counts that element's sites, in the structure's order.", "The formation energy is relative to fcc Au, grey Sn and rhombohedral Sb.", "Our list of phases has no other structure of this formula, so none was compared."], "caution": "Some of these results are doubtful; see the notes after them.", "values": {"formation_energy_eV_per_atom": 0.037, "energy_above_hull_meV_per_atom": 116, "cohesive_energy_eV_per_atom": 3.47, "band_gap_eV": 0.0, "states_at_fermi_level_per_eV_per_atom": 0.35, "unenhanced_sommerfeld_coefficient_mJ_per_K2_per_mol_of_atoms": 0.84, "density_g_per_cm3": 11.47, "volume_Å3_per_atom": 23.59, "magnetic_order": "none", "formation_energy_with_spin_orbit_eV_per_atom": 0.038, "band_gap_with_spin_orbit_eV": 0.0, "states_at_fermi_level_with_spin_orbit_per_eV_per_atom": 0.36, "dimensions_of_bonding": 3, "is_polar": false, "nearest_neighbours_Å": {"Au–Sn": 2.76, "Au–Sb": 2.77, "Au–Au": 2.86}, "neighbours": {"Au1": "4 Au at 2.86 Å, 2 Sb at 2.96 Å and 4 Sn at 3.17 Å", "Au2": "3 Sn (2 at 2.76 and 1 at 2.87 Å), 2 Sb at 2.77 and 2.81 Å and 1 Au at 2.89 Å", "Au3": "3 Sb (2 at 2.77 and 1 at 2.95 Å), 2 Sn at 2.84 and 2.95 Å and 3 Au (2 at 2.86 and 1 at 2.89 Å)", "Sn": "7 Au at 2.76 to 3.17 Å and 2 Sn at 3.45 Å", "Sb": "6 Au at 2.77 to 2.96 Å"}, "shortest_distances_of_other_pairs_Å": {"Sn–Sb": 3.56, "Sb–Sb": 3.66}, "lowest_mixture_of_other_formulas": [{"formula": "AuSnSb", "space_group": "Pbca", "share_of_atoms": 0.667, "formation_energy_eV_per_atom": -0.118, "structure_is_by_analogy": true}, {"formula": "Au", "share_of_atoms": 0.333}], "energy_above_that_mixture_meV_per_atom": 116}, "structure": {"cell": {"a": 14.663, "b": 4.444, "c": 8.874, "beta": 132.75}, "sites": [["Au", "2a", 0, 0, 0], ["Au", "4i", 0.1354, 0, 0.5381], ["Au", "4i", 0.364, 0, 0.9653], ["Sn", "4i", 0.3715, 0, 0.6537], ["Sb", "4i", 0.1161, 0, 0.8282]], "relaxed_in": "r²SCAN+rVV10", "before_relaxation": {"source": "a calculated one from the Alexandria database", "space_group": "C2/m", "cell": {"a": 14.11, "b": 4.52, "c": 8.919, "beta": 126.37}, "sites": [["Au", "2a", 0, 0, 0], ["Au", "4i", 0.1135, 0, 0.5011], ["Au", "4i", 0.3755, 0, 0.9977], ["Sn", "4i", 0.3603, 0, 0.6625], ["Sb", "4i", 0.1271, 0, 0.8274]]}}, "notes_on_the_results": {"notes": ["Started from a learned potential's guess instead, DFT relaxes the crystal into another form, which isn't clearly lower.", "No lower state came from starting with parallel or opposed spins."], "on_the_method": {"known_error": "On compounds with a large volume per atom in our tests, it missed measured formation enthalpies by 0.06 eV per atom and volumes by 1.7% on average. Its competing phases and elements may have used any of our builds. Put on one zero, their energies agreed within 0.13 meV per atom in nine of ten, but about one magnetic run in fifty ended in another state."}}, "run_times": {"relaxation_and_ground_state": ["The learned potential PET-MAD, first guess at the structure, which DFT may not use (9 atoms): 13 s on 4 vCPUs (AMD EPYC).", "r²SCAN+rVV10 single point, 4 runs (9 atoms): from 11 s (160 k-points, light settings) to 19 s (45 k-points, spin-polarised) on 4 vCPUs (AMD EPYC), summing to 56 s.", "r²SCAN+rVV10 single point, 12 runs: from 7 s (9 atoms, 160 k-points, spin-polarised, light settings) to 29 s (18 atoms, 80 k-points, spin-polarised, light settings) on 16 vCPUs, summing to 2.6 min.", "r²SCAN+rVV10 relaxation, 7 runs (9 atoms): from 6 s (72 k-points, 3 steps) to 23 s (450 k-points, 7 steps) on 16 vCPUs (AMD EPYC), summing to 1.7 min.", "r²SCAN+rVV10 single point with band energies (9 atoms, 225 k-points, bands at 315 k-points): 21 s on 16 vCPUs (Intel Xeon).", "r²SCAN+rVV10 single point with density of states (9 atoms, 108 k-points, 864-point k-mesh for the density of states): 14 s on 16 vCPUs (AMD EPYC).", "r²SCAN+rVV10+SOC single point with density of states (9 atoms, 108 k-points, 864-point k-mesh for the density of states): 34 s on 16 vCPUs (AMD EPYC).", "Together these used 92 vCPU-minutes."]}}